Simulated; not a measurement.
{"formula": "V3As2O9", "space_group": "P4bm", "property": "relaxed structure and formation energy", "method": {"name": "r²SCAN+U+rVV10 (U = 1 eV on V)", "program": "dft", "known_error": "On oxides and halides with a U in our tests, it missed measured formation enthalpies by 0.03 eV per atom and volumes by 2% on average. Its competing phases and elements may have used one too. Put on one zero, their energies agreed within 0.13 meV per atom in nine of ten, but about one magnetic run in fifty ended in another state."}, "notes": ["A learned potential took the relaxation's first steps, and DFT finished it. No distortion of lower symmetry was looked for, except any that an order of spins or orbitals brings, so the crystal may be unstable against one.", "The hull is built from a list of measured and predicted phases of these elements, in the same method. Most of those were relaxed by a learned potential and then loosely by DFT, which in a few left the potential's cell as it was.", "The energies of the metals with a U, and of O₂, F₂ and Cl₂, each have a shift that is fitted to measured formation enthalpies.", "A label such as V1 counts that element's sites, in the structure's order.", "The formation energy is relative to V's fitted energy, grey As and O₂'s fitted energy.", "Its gap is called direct or indirect in the zone of the magnetic cell, which is twice as large as the crystal's primitive cell and folds its bands.", "In our tests on six oxides and oxyhalides of Ti or V with one d electron, the gap in r²SCAN with a U was 0.1 to 0.7 eV too narrow in three, but about 0.8 too wide in the three whose measured gaps are only 0.1 to 0.2 eV.", "r²SCAN+U+rVV10 can choose the wrong magnetic order, or give one to a crystal that really has none.", "A U can give moments to a compound with one d electron that really has none, as it does the metal SrVO₃, and VO₂, whose ions really pair."], "caution": "Some of these results are doubtful; see the notes after them.", "values": {"formation_energy_eV_per_atom": -2.047, "energy_above_hull_meV_per_atom": 28, "band_gap_eV": 2.2, "gap_is_direct": false, "least_direct_gap_eV": 2.26, "density_g_per_cm3": 4.34, "volume_Å3_per_atom": 12.22, "magnetic_order": "antiferromagnetic", "kind_of_order_is_decided_in_this_method": false, "net_moment_μB_per_formula_unit": 0.0, "dimensions_of_bonding": 3, "is_polar": true, "nearest_neighbours_Å": {"V–O": 1.61, "As–O": 1.79}, "neighbours": {"V1": "5 O (1 at 1.61 and 4 at 2.01 Å) [VO₅ square pyramid; 1 more O at 2.57 Å]", "V2": "5 O (1 at 1.62, 2 at 1.94 and 2 at 1.98 Å) [VO₅ square pyramid; 1 more O at 2.56 Å]", "As": "3 O (1 at 1.79 and 2 at 1.82 Å) [AsO₃ trigonal pyramid]", "O1 and O2": "1 V at 1.61 to 1.62 Å", "O3 and O4": "1 As at 1.79 to 1.82 Å and 2 V at 1.94 to 2.01 Å"}, "shortest_distances_of_other_pairs_Å": {"V–V": 2.91}, "lowest_mixture_of_other_formulas": [{"formula": "V2AsO6", "space_group": "P4_2/mnm", "share_of_atoms": 0.429, "formation_energy_eV_per_atom": -2.133, "structure_is_by_analogy": true}, {"formula": "V5O9", "space_group": "P-1", "share_of_atoms": 0.333, "formation_energy_eV_per_atom": -2.505}, {"formula": "As2O3", "space_group": "P2_1/c", "share_of_atoms": 0.238, "formation_energy_eV_per_atom": -1.331, "structure_is_from": "the Materials Project"}], "energy_above_that_mixture_meV_per_atom": 19}, "structure": {"cell": {"a": 9.048, "c": 4.178}, "sites": [["V", "2a", 0, 0, 0], ["V", "4c", 0.1136, 0.6136, 0.061], ["As", "4c", 0.298, 0.798, 0.6941], ["O", "2a", 0, 0, 0.3847], ["O", "4c", 0.1182, 0.6182, 0.4488], ["O", "4c", 0.4031, 0.9031, 0.9775], ["O", "8d", 0.1245, 0.8207, 0.9101]], "relaxed_in": "r²SCAN+U+rVV10 (U = 1 eV on V)", "before_relaxation": {"source": "a calculated one from the Materials Project", "space_group": "P4bm", "cell": {"a": 9.072, "c": 4.785}, "sites": [["V", "2a", 0, 0, 0], ["V", "4c", 0.1168, 0.6168, 0.0749], ["As", "4c", 0.3, 0.8, 0.7213], ["O", "2a", 0, 0, 0.34], ["O", "4c", 0.1292, 0.6292, 0.4179], ["O", "4c", 0.4031, 0.9031, 0.9891], ["O", "8d", 0.1202, 0.8179, 0.9003]]}}, "notes_on_the_results": {"notes": ["The strongest bonds, judged by their lengths, form layers, but the longer bonds between those add up to enough for the network to count as three-dimensional. They wouldn't if all were about 0.1 Å longer, so calling it three-dimensional says little about how firmly the layers hold.", "The crystal lies 28 meV per atom above another structure of this formula, one from the Materials Project in space group Cm. That structure has a formation energy of −2.075 eV per atom and 12.1 Å³ per atom, and is listed with 14 atoms in its primitive cell. On its own mesh of k-points, that structure's gap is 0.7 eV in r²SCAN+U+rVV10 (a full calculation may find another magnetic order, and a gap that differs by about 1 eV).", "The magnetic order is undecided, since the lowest states are too close to rank with confidence.", "Occupations of the d shells' natural orbitals, out of 1 for each spin, with U = 1 eV on V: V1, majority 0.98, 0.36, 0.30 × 2, 0.23 and minority 0.31, 0.23 × 2, 0.22, 0.07; V2, majority 0.98, 0.36, 0.29 × 2, 0.24 and minority 0.31, 0.24 × 2, 0.23, 0.07.", "The electrons with a U may settle in several states, and this is the lowest that a search found in this cell."]}, "run_times": {"relaxation_and_ground_state": ["The learned potential PET-OMat, first guess at the structure, which DFT may not use (28 atoms): 8 s on 4 vCPUs (AMD EPYC).", "r²SCAN+U+rVV10 single point, 5 runs (28 atoms): from 15 s (32 k-points, light settings) to 63 s (24 k-points, spin-polarised) on 4 vCPUs, summing to 2.6 min.", "r²SCAN+U+rVV10 single point, 30 runs (spin-polarised): from 12 s (28 atoms, 32 k-points, light settings) to 70 s (56 atoms, 56 k-points) on 16 vCPUs (AMD EPYC), summing to 11 min.", "r²SCAN+U+rVV10 search for the lowest filling of the orbitals (28 atoms, 8 k-points, spin-polarised, light settings): 67 s on 4 vCPUs (AMD EPYC).", "r²SCAN+U+rVV10 search for the lowest filling of the orbitals (56 atoms, 6 k-points, spin-polarised, light settings): 22 s on 16 vCPUs (AMD EPYC).", "r²SCAN+U+rVV10 relaxation, 6 runs (spin-polarised): from 20 s (28 atoms, 32 k-points, 2 steps) to 1.7 min (56 atoms, 16 k-points, 7 steps) on 16 vCPUs (AMD EPYC), summing to 4.6 min.", "r²SCAN+U+rVV10 single point with band energies, 2 runs (56 atoms, 56 k-points, spin-polarised): 2.0 min (bands at 42 k-points) and 2.1 min (bands at 37 k-points) on 16 vCPUs (AMD EPYC).", "Together these used 5.6 vCPU-hours."]}}